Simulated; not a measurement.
{"formula": "In2GeSe", "space_group": "I-42d", "property": "point defect", "of": {"defect": "Sn on In's site"}, "method": {"name": "r²SCAN+rVV10 supercell at one k-point, searched from several starting structures in PBEsol, corrected for its size, and set against HSE06's band edges", "program": "VASP 6.6.1, with our DFT code for the band edges and the permittivity, and pydefect 0.10.1 for the correction", "known_error": "Twenty donors' levels were 0.15 eV from measured ones on average, but the seven deeper than 0.1 eV were 0.4 off and the worst 1.4; formation energies were 0.5 eV off for Schottky and Frenkel pairs, nearly all in halides, and a like calculation of neutral oxygen vacancies was 0.8 eV off."}, "notes": ["Charges from +1 to −1 were calculated, in a supercell of 48 atoms whose images lie 11.5 Å apart. There, at one mean-value k-point, away from Γ, VASP relaxed eleven defect structures with PBEsol, and then, with r²SCAN+rVV10, the best at each charge that the defect held. A relaxation stops, often at its first step in the second functional, once it is predicted to gain under 4 meV more in the first or 8 meV in the second, and that gain is counted. One that runs out of steps may have up to 50 meV left. The size correction (after Kumagai and Oba) uses a static permittivity of 15.5 to 17.1 by axis, from our DFT code's perturbation theory with r²SCAN. That functional gives this crystal a direct gap of only 0.24 eV, so the permittivity is a rough one, from a coarse k-mesh that avoids the points of high symmetry."], "caution": "Some of these results are doubtful; see the notes after them.", "structure": {"cell": {"a": 6.122, "c": 12.458}, "sites": [["In", "8d", 0.2283, 0.25, 0.125], ["Ge", "4a", 0, 0, 0], ["Se", "4b", 0, 0, 0.5]], "relaxed_in": "r²SCAN+rVV10", "starting_structure": "a calculated one from the Alexandria database"}, "values": {"host_band_gap_eV": 0.49, "stable_charges": [1, 0], "transition_levels": [{"charges": "+1/0", "above_valence_band_eV": 0.48, "below_conduction_band_eV": 0.0, "kind": "shallow donor"}], "formation_energy_with_fermi_level_at_valence_band_top_eV": {"+1": 0.12, "0": 0.61}, "formation_energy_with_fermi_level_in_mid_gap_eV": 0.37, "growth_for_these_energies": {"favours_the_defect": "most", "chemical_potentials_from_elements_at_0_K_eV": {"Sn": -0.15, "In": 0.0}, "in_equilibrium_with": ["the phases into which the crystal would decompose, in its place", "elemental In", "solid InSe from the Materials Project", "solid In₄SnSe₄ from the Materials Project"]}}, "ground_state": {"method": "r²SCAN+rVV10", "program": "our DFT code", "energy_above_hull_meV_per_atom": 15, "magnetic_order": "none"}, "notes_on_the_results": {"notes": ["Aligned by the mean electrostatic potential, HSE06's valence-band top lies 0.12 eV below r²SCAN+rVV10's, and its conduction-band bottom 0.15 eV above r²SCAN+rVV10's, whose gap is 0.21 eV with the supercell's settings. Unless it is said below, a deep level stays put while those edges move, so its depth changes by that edge's shift.", "The level (+1/0) is shallow: no deeper state of its electron was found by a search that began in PBEsol, and a hydrogen-like model with a calculated band mass of 0.053 free-electron masses binds it by under 0.01 eV.", "At a charge of +1, it has 2 Ge at 2.61 Å and 2 Se at 2.71 Å, where In had 2 Ge at 2.59 Å and 2 Se at 2.74 Å.", "These energies put the crystal 15 meV per atom above its competing phases of other formulas, which is within the functional's error, so it is taken as level with them, which narrows the chemical potentials' range or fixes them.", "With the Fermi level at the valence-band top, the formation energy is 2.33 eV at a charge of −1. By these runs that charge is never stable, and in a larger cell the defect may not keep it.", "With so narrow a gap in r²SCAN the bands are far from parabolic, so the band mass is rough, and so is a shallow level's depth. Only the nearest neighbours are listed, so longer bonds may be left out.", "The remaining notes are on the crystal's structure and ground state.", "In r²SCAN+rVV10, a gap as narrow as this crystal's is often half the real one, or less."]}, "run_times": {"this_property": ["Our DFT code, r²SCAN single point, 2 runs (8 atoms): 6 s (36 k-points) and 12 s (200 k-points) on 4 vCPUs (AMD EPYC).", "Our DFT code, r²SCAN single point with band energies, 4 runs (8 atoms): from 7 s (75 k-points, bands at 4 k-points) to 19 s (5×5×5 k-mesh, bands at 70 k-points) on 4 vCPUs, summing to 47 s.", "Our DFT code, HSE06 single point with band energies, 2 runs (8 atoms, 75 k-points): 56 s (bands at 1 k-point) and 68 s (bands at 3 k-points) on 16 vCPUs (AMD EPYC).", "Our DFT code, r²SCAN DFPT permittivity and Born charges with their ground state (8 atoms, 32 k-points): 7.5 min on 4 vCPUs (Intel Xeon 6975P-C).", "Our DFT code, r²SCAN DFPT Γ-point phonons with their ground state (8 atoms, 32 k-points): 12 min on 4 vCPUs (Intel Xeon 6975P-C).", "pydefect, finite-size charge corrections, 12 runs: 2 to 4 s each on 4 vCPUs, summing to 28 s.", "Its runs, timed or not, include those on the perfect crystal, and any on an element, but not those behind its hull of competing phases."]}}